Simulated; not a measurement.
{"formula": "Zr2Ta3Ru", "space_group": "P6_3/mmc", "property": "relaxed structure and formation energy", "method": {"name": "r²SCAN", "program": "dft", "known_error": "On alloys and other crystals with few anions or none in our tests, it missed measured formation enthalpies by 0.05 eV per atom and volumes by 1.5% on average. Its competing phases and elements may have used any of our builds. Put on one zero, their energies agreed within 0.13 meV per atom in nine of ten, but about one magnetic run in fifty ended in another state."}, "notes": ["A learned potential took the relaxation's first steps, and DFT finished it. No distortion of lower symmetry was looked for, except any that an order of spins or orbitals brings, so the crystal may be unstable against one.", "The values with spin–orbit coupling rest on a further run, with no atom moved. All the others leave it out.", "The hull is built from a list of measured and predicted phases of these elements, in the same method. Most of those were relaxed by a learned potential and then loosely by DFT, which in a few left the potential's cell as it was.", "In our tests the cohesive energies of 22 transition metals missed by 0.4 eV per atom on average, and a compound carries its elements' errors in proportion.", "The states at the Fermi level are averaged over about 0.1 eV.", "The formation energy is relative to ω-Zr (lower in r²SCAN than its usual form), bcc Ta and hcp Ru.", "Our list of phases has no other structure of this formula, so none was compared."], "values": {"formation_energy_eV_per_atom": -0.27, "energy_above_hull_meV_per_atom": 0, "cohesive_energy_eV_per_atom": 7.19, "band_gap_eV": 0.0, "states_at_fermi_level_per_eV_per_atom": 0.49, "unenhanced_sommerfeld_coefficient_mJ_per_K2_per_mol_of_atoms": 1.16, "density_g_per_cm3": 11.87, "volume_Å3_per_atom": 19.27, "magnetic_order": "none", "formation_energy_with_spin_orbit_eV_per_atom": -0.275, "band_gap_with_spin_orbit_eV": 0.0, "states_at_fermi_level_with_spin_orbit_per_eV_per_atom": 0.51, "dimensions_of_bonding": 3, "is_polar": false, "nearest_neighbours_Å": {"Ta–Ru": 2.67, "Zr–Ta": 3.08}, "neighbours": {"Zr": "9 Ta (3 at 3.08 and 6 at 3.23 Å), 4 Zr (1 at 3.21 and 3 at 3.40 Å) and 3 Ru at 3.28 Å", "Ta": "2 Ru at 2.67 Å, 4 Ta (2 at 2.79 and 2 at 2.83 Å) and 6 Zr (2 at 3.08 and 4 at 3.23 Å) [icosahedron]", "Ru": "6 Ta at 2.67 Å and 6 Zr at 3.28 Å [icosahedron]"}, "lowest_mixture_of_other_formulas": [{"formula": "Ta", "space_group": "P-42_1m", "share_of_atoms": 0.5, "formation_energy_eV_per_atom": -0.01, "lies_below_the_elements_reference": true, "structure_is_from": "the Materials Project"}, {"formula": "ZrRu", "space_group": "Pm-3m", "share_of_atoms": 0.333, "formation_energy_eV_per_atom": -0.72, "structure_is_from": "the Materials Project"}, {"formula": "Zr", "share_of_atoms": 0.167}], "energy_above_that_mixture_meV_per_atom": -25}, "structure": {"cell": {"a": 5.616, "c": 8.469}, "sites": [["Zr", "4f", "1/3", "2/3", 0.0607], ["Ta", "6h", 0.8322, 0.6644, 0.25], ["Ru", "2a", 0, 0, 0]], "relaxed_in": "r²SCAN", "before_relaxation": {"source": "a guess, made by putting other elements into another crystal's structure, and relaxing or resizing it with learned potentials", "space_group": "P6_3/mmc", "cell": {"a": 5.593, "c": 8.538}, "sites": [["Zr", "4f", "1/3", "2/3", 0.0622], ["Ta", "6h", 0.8316, 0.6632, 0.25], ["Ru", "2a", 0, 0, 0]]}}, "notes_on_the_results": {"notes": ["The relaxed crystal is itself among the listed phases, one built by analogy with a form of Zr₂V₃Ru.", "No lower state came from starting with parallel spins."]}, "run_times": {"relaxation_and_ground_state": ["The learned potential PET-MAD, first guess at the structure, which DFT may not use (12 atoms): 13 s on 4 vCPUs (AMD EPYC).", "r²SCAN single point, 5 runs (12 atoms): from 11 s (245 k-points, light settings) to 21 s (486 k-points) on 4 vCPUs (AMD EPYC), summing to 82 s.", "r²SCAN relaxation (12 atoms, 245 k-points, 6 steps): 11 s on 16 vCPUs (AMD EPYC).", "r²SCAN single point with band energies (12 atoms, 245 k-points, bands at 95 k-points): 12 s on 16 vCPUs (AMD EPYC).", "r²SCAN single point with density of states (12 atoms, 100 k-points, 800-point k-mesh for the density of states): 21 s on 4 vCPUs (AMD EPYC).", "r²SCAN+SOC single point with density of states (12 atoms, 100 k-points, 800-point k-mesh for the density of states): 20 s on 16 vCPUs (AMD EPYC).", "Together these used 19 vCPU-minutes."]}}